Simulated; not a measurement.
{"material": "amorphous In₅₈Sn₂₈Mg₁₄ oxide", "family": "amorphous oxide semiconductors", "design": {"base": "In", "second": "Mg", "second_percent": 14, "third": "Sn", "third_percent": 28, "fourth": null, "fourth_percent": 0}, "nominal_atomic_percent": {"In": 22.57, "Mg": 5.45, "O": 61.09, "Sn": 10.89}, "method": "One cell of this glass, which learned potentials quenched from the melt and DFT then relaxed. One cell's values scatter about the glass's. Springs kept the hot anions from pairing. So fast a quench leaves more disorder than a real glass has, and the composition may really crystallise or unmix. VASP then calculated the cells in r²SCAN+rVV10 at one k-point, without spin. A cell counts as relaxed if no force is over 0.15 eV/Å. A learned potential proposes how the ions follow a strain or a field, and directions in which it slides are pinned. That can leave one cell's modulus a fifth too high. The moduli are Voigt's averages, an upper bound. Neighbours are counted within 1.32 times the cation's usual distance to its three nearest anions, and their means are over the cations. The mean bond length averages each kind of bond's median. The formation energy is from the elements' crystals and molecules, whose runs had their own cutoff and k-meshes, with no correction. The electrons' responses are plain r²SCAN's. The spectrum is of independent electrons on a finer mesh, with the empty bands raised by HSE06's shift. Tauc's line is fitted where α is 30,000 to 200,000 per cm, and no gap is given where it ends well below the cells' lowest transitions. The index is at 633 nm, from ε∞ in a finite field, with that spectrum's dispersion.", "check_against_measurements": {"summary": "Against measurements on dense films and bulk glasses of oxides and oxynitrides, this method's mean error, and its root-mean-square error in a change, were: density 1% low and 5% (45 cases); Young's modulus 18% low and 21% (29 cases); index 1% high and 3% (34 cases); dielectric constant κ 3% low and 37% (76 cases); Tauc gap 13% low and 23% (31 cases, and 1 with no value). Over amorphous materials of all sorts, they were 1% high and 2% for 50 bond lengths, and 1% high and 13% for 53 coordination numbers. No formation energy or thermal conductivity was compared.", "properties": {"density": {"bar": "met", "least_change_taken_as_resolved": "12%"}, "Young's modulus": {"bar": "missed, with an error in a change of 21% (23% among films), against a bar of 11% and 64% for predicting no change", "least_change_taken_as_resolved": "26%"}, "refractive index": {"bar": "missed, with an error in a change of 4.1% among films, against a bar of 3.5% and 19% for predicting no change", "least_change_taken_as_resolved": "7%"}, "dielectric constant κ": {"bar": "missed, with an error in a change of 37% (45% among films), against a bar of 15% and 90% for predicting no change", "least_change_taken_as_resolved": "57%"}, "mean bond length": {"bar": "missed, with an error in a change of 2.7% among films, against a bar of 2% and 22% for predicting no change", "least_change_taken_as_resolved": "4%"}, "mean coordination number": {"bar": "missed, with an error in a change of 13% (15% among films), against a bar of 10% and 69% for predicting no change", "least_change_taken_as_resolved": "17%"}}}, "atoms_in_the_cell": {"In": 22, "Mg": 6, "O": 61, "Sn": 11}, "density_g_per_cm3": 6.513, "youngs_modulus_gpa": 121.014, "mean_coordination": 5.641, "mean_bond_length_angstrom": 2.123, "formation_energy_ev_per_atom": -1.915, "bulk_modulus_gpa": 120.72, "shear_modulus_gpa": 45.394, "failures": [], "structure_from_the_learned_potential": {"cubic_cell_side_angstrom": 10.821, "positions_angstrom": {"In": [[10.116, 7.159, 8.332], [8.804, 10.248, 8.217], [7.823, 2.923, 8.833], [5.294, 6.765, 5.298], [3.721, 9.291, 0.386], [9.412, 1.156, 5.335], [2.946, 4.081, 4.542], [1.15, 4.544, 8.78], [4.158, 9.617, 6.03], [2.743, 1.739, 6.534], [10.668, 4.162, 5.361], [7.953, 8.828, 5.347], [8.081, 2.69, 2.638], [4.88, 4.335, 7.932], [6.187, 1.282, 5.739], [5.799, 6.309, 0.269], [6.853, 7.597, 8.183], [7.11, 10.701, 0.243], [1.529, 6.848, 5.885], [2.608, 4.342, 1.098], [1.193, 9.941, 7.966], [7.622, 4.205, 5.68]], "Mg": [[10.471, 1.995, 8.043], [9.847, 1.949, 0.227], [5.438, 4.298, 2.879], [5.158, 10.782, 8.717], [1.53, 9.994, 4.195], [0.912, 10.351, 0.663]], "O": [[4.629, 0.748, 6.99], [10.385, 9.047, 1.078], [8.648, 8.143, 7.135], [1.946, 3.504, 2.783], [4.406, 8.52, 4.108], [9.977, 2.732, 3.714], [1.328, 5.343, 4.585], [10.54, 0.008, 3.792], [10.478, 0.299, 7.011], [3.591, 3.676, 6.463], [1.747, 8.086, 4.259], [7.851, 0.032, 6.387], [6.014, 8.539, 6.374], [2.128, 6.278, 1.65], [8.643, 0.714, 1.469], [3.875, 0.203, 10.149], [1.205, 0.294, 9.713], [2.513, 0.62, 3.253], [10.309, 9.12, 9.076], [8.815, 3.481, 0.883], [1.311, 7.875, 7.642], [5.129, 0.117, 4.305], [3.691, 9.317, 8.12], [6.574, 2.995, 7.134], [2.136, 9.014, 1.8], [9.429, 2.961, 6.594], [0.154, 6.165, 10.105], [4.074, 2.842, 9.284], [6.42, 1.477, 9.892], [1.553, 2.44, 8.144], [7.543, 6.003, 1.24], [0.558, 1.312, 1.251], [9.111, 5.563, 4.973], [0.249, 5.511, 7.17], [2.263, 8.076, 10.23], [9.677, 3.917, 9.294], [4.759, 7.798, 1.564], [7.226, 4.632, 3.524], [3.576, 6.997, 6.497], [6.348, 4.319, 9.72], [1.333, 2.458, 5.142], [6.825, 7.427, 3.9], [7.594, 10.201, 3.791], [1.428, 3.443, 10.539], [10.036, 6.158, 1.705], [5.164, 7.269, 9.4], [6.292, 5.662, 6.785], [2.213, 10.487, 6.044], [7.614, 2.22, 4.63], [4.176, 5.756, 3.746], [6.093, 2.42, 1.877], [9.347, 8.126, 3.744], [4.691, 4.69, 1.048], [8.316, 6.509, 9.357], [5.171, 10.525, 1.63], [4.581, 2.877, 3.973], [6.89, 9.704, 9.149], [9.105, 1.277, 9.302], [3.608, 2.219, 1.009], [7.453, 9.007, 1.451], [3.104, 5.435, 8.872]], "Sn": [[5.353, 2.905, 0.039], [0.717, 7.42, 0.796], [2.511, 1.763, 10.001], [3.228, 7.406, 8.519], [3.123, 7.434, 2.95], [5.998, 9.157, 2.934], [9.105, 5.284, 0.008], [0.892, 1.863, 3.122], [9.155, 9.769, 2.514], [4.37, 1.284, 2.772], [8.48, 6.32, 3.137]]}}, "structure_relaxed_by_dft": {"cubic_cell_side_angstrom": 10.809, "positions_angstrom": {"In": [[10.103, 7.151, 8.321], [8.794, 10.235, 8.208], [7.81, 2.915, 8.819], [5.293, 6.752, 5.288], [3.741, 9.268, 0.359], [9.39, 1.154, 5.322], [2.946, 4.089, 4.537], [1.149, 4.529, 8.767], [4.15, 9.605, 6.024], [2.735, 1.736, 6.529], [10.656, 4.164, 5.356], [7.94, 8.822, 5.344], [8.073, 2.692, 2.628], [4.866, 4.333, 7.923], [6.172, 1.288, 5.726], [5.799, 6.304, 0.273], [6.838, 7.597, 8.179], [7.103, 10.693, 0.245], [1.523, 6.843, 5.872], [2.601, 4.351, 1.09], [1.187, 9.929, 7.968], [7.604, 4.199, 5.673]], "Mg": [[10.449, 2.0, 8.014], [9.846, 1.921, 0.227], [5.43, 4.291, 2.876], [5.159, 10.782, 8.705], [1.517, 9.996, 4.214], [0.94, 10.325, 0.681]], "O": [[4.616, 0.746, 6.977], [10.397, 9.03, 1.097], [8.642, 8.137, 7.129], [1.958, 3.504, 2.777], [4.409, 8.511, 4.108], [9.963, 2.745, 3.697], [1.321, 5.345, 4.563], [10.525, 0.014, 3.787], [10.461, 0.295, 6.997], [3.569, 3.676, 6.462], [1.749, 8.092, 4.257], [7.828, 0.037, 6.384], [6.01, 8.523, 6.37], [2.118, 6.28, 1.657], [8.645, 0.71, 1.464], [3.881, 0.208, 10.139], [1.212, 0.279, 9.717], [2.511, 0.627, 3.272], [10.293, 9.105, 9.088], [8.805, 3.46, 0.857], [1.31, 7.866, 7.634], [5.126, 0.113, 4.296], [3.694, 9.302, 8.113], [6.55, 2.988, 7.126], [2.176, 9.027, 1.797], [9.401, 2.962, 6.582], [0.154, 6.147, 10.083], [4.061, 2.837, 9.273], [6.416, 1.481, 9.881], [1.545, 2.423, 8.142], [7.54, 5.982, 1.246], [0.579, 1.304, 1.249], [9.101, 5.562, 4.974], [0.248, 5.501, 7.16], [2.255, 8.056, 10.218], [9.657, 3.92, 9.258], [4.769, 7.79, 1.56], [7.213, 4.629, 3.527], [3.571, 6.968, 6.494], [6.343, 4.321, 9.707], [1.318, 2.46, 5.144], [6.821, 7.416, 3.89], [7.588, 10.193, 3.783], [1.412, 3.439, 10.533], [10.029, 6.141, 1.7], [5.149, 7.265, 9.398], [6.286, 5.653, 6.784], [2.202, 10.476, 6.054], [7.602, 2.218, 4.616], [4.168, 5.753, 3.731], [6.084, 2.424, 1.875], [9.344, 8.118, 3.744], [4.684, 4.689, 1.045], [8.298, 6.519, 9.361], [5.185, 10.517, 1.621], [4.579, 2.869, 3.979], [6.876, 9.693, 9.143], [9.099, 1.275, 9.288], [3.6, 2.215, 1.01], [7.462, 8.985, 1.443], [3.098, 5.423, 8.88]], "Sn": [[5.344, 2.905, 0.036], [0.711, 7.397, 0.779], [2.503, 1.759, 10.006], [3.222, 7.392, 8.51], [3.122, 7.445, 2.941], [5.998, 9.142, 2.92], [9.088, 5.271, 10.808], [0.894, 1.872, 3.119], [9.15, 9.757, 2.51], [4.365, 1.278, 2.768], [8.477, 6.312, 3.138]]}}, "run_times": ["melt and quench on the learned potential PET-MAD-S 1.6 (with VASP's single points, to correct its pressure), 6 runs (98 to 103 atoms): 1,943 to 4,626 s each on 16 vCPUs (AMD EPYC, Intel Xeon).", "r²SCAN+rVV10 relaxation in VASP, 6 runs (98 to 103 atoms): 381 to 3,278 s each on 16 vCPUs (AMD EPYC, Intel Xeon).", "r²SCAN response to a field in VASP, 4 runs (98 to 103 atoms): 933 to 3,271 s each on 16 vCPUs (AMD EPYC, Intel Xeon).", "r²SCAN+rVV10 force constants in VASP, 4 runs (98 to 103 atoms): 838 to 1,287 s each on 16 vCPUs (AMD EPYC, Intel Xeon).", "r²SCAN+rVV10 elastic constants in VASP, 6 runs (98 to 103 atoms): 1,113 to 3,217 s each on 16 vCPUs (AMD EPYC, Intel Xeon).", "HSE06 levels in VASP, 4 runs (98 to 103 atoms): 233 to 321 s each on 16 vCPUs (AMD EPYC, Intel Xeon).", "r²SCAN optical spectrum in VASP, 4 runs (98 to 103 atoms): 1,582 to 2,901 s each on 16 vCPUs (AMD EPYC)."]}